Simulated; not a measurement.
{"formula": "CuTa2O6", "space_group": "Imm2", "property": "electric field gradients and quadrupole couplings", "method": {"name": "r²SCAN+U (U = 3 eV on Cu)", "program": "dft", "known_error": "In our tests on 74 crystals, none a known magnet or with a U, 83 quadrupole couplings lay typically 10% from the measured ones, but small ones can be far off, and in four salts with nearly degenerate d orbitals Fe's Mössbauer splittings were mostly 1.6 to 3 times too large."}, "notes": ["The gradients are for atoms at rest. Vzz is the tensor's principal value of largest size. A coupling is the size of eQVzz/h, for the isotope's tabulated quadrupole moment Q (Stone, IAEA, INDC(NDS)-0833, 2021). A site's number counts its element's sites in the structure's order.", "Spin–orbit coupling is left out, which can move the gradients at and beside Ta. In our tests it moved some heavy elements' by next to nothing, and Bi's in Bi₂Se₃ by over half.", "The gradients are those of the magnetic state, whose order, uneven filling of the orbitals or slight distortion can give a site a gradient or an asymmetry that the structure's symmetry forbids. Where it makes a site's atoms differ, the largest is given. An NQR line leaves out the hyperfine field of that order, which would split it.", "The remaining notes are on the crystal's structure and ground state.", "In our tests on ten oxides and oxychlorides of divalent Cu, the gap in r²SCAN with a U missed measured ones by 0.4 eV on average, and was from 1.0 too narrow to 0.4 too wide.", "r²SCAN+U can choose the wrong magnetic order, or give one to a crystal that really has none."], "caution": "Some of these results are doubtful; see the notes after them.", "structure": {"cell": {"a": 5.648, "b": 7.431, "c": 5.179}, "sites": [["Cu", "2a", 0, 0, 0], ["Ta", "4d", 0, 0.2539, 0.4264], ["O", "2a", 0, 0, 0.5702], ["O", "2b", 0, 0.5, 0.3128], ["O", "8e", 0.2249, 0.1852, 0.1342]], "relaxed_in": "r²SCAN+U (U = 3 eV on Cu)", "starting_structure": "a calculated one from the Materials Project"}, "values": {"sites": {"Cu": {"Vzz_1e21_V_per_m2": -21.5, "asymmetry": 0.01, "Vzz_axis": "along c (towards a neighbouring O)", "isotope": "63Cu", "quadrupole_coupling_size_MHz": 114, "highest_NQR_line_MHz": 57.1}, "Ta": {"Vzz_1e21_V_per_m2": 16.8, "asymmetry": 0.23, "isotope": "181Ta", "quadrupole_coupling_size_MHz": 1287, "highest_NQR_line_MHz": 274}, "O1": {"Vzz_1e21_V_per_m2": -3.64, "asymmetry": 0.67, "isotope": "17O", "quadrupole_coupling_size_MHz": 2.26, "highest_NQR_line_MHz": 0.63}, "O2": {"Vzz_1e21_V_per_m2": 1.19, "asymmetry": 0.84, "isotope": "17O", "quadrupole_coupling_size_MHz": 0.738, "highest_NQR_line_MHz": 0.2}, "O3": {"Vzz_1e21_V_per_m2": -4.18, "asymmetry": 0.47, "isotope": "17O", "quadrupole_coupling_size_MHz": 2.59, "highest_NQR_line_MHz": 0.746}}}, "ground_state": {"method": "r²SCAN+U", "program": "dft", "energy_above_hull_meV_per_atom": 67, "magnetic_order": "antiferromagnetic"}, "notes_on_the_results": {"notes": ["By Löwdin's projections, Cu's d orbitals hold 9.27 electrons, and dxy + dx²−y² − (dxz + dyz)/2 − dz² is −0.65, with z along the axis of Vzz. These counts move charge from anions to cations, so they compare only between sites with like neighbours, and to about 0.03 electron. A positive imbalance makes Vzz more positive, but uneven p orbitals, which aren't counted, often outweigh it.", "Where the asymmetry is near 1, Vzz's sign and axis say little.", "The remaining notes are on the crystal's structure and ground state.", "The crystal lies 67 meV per atom above another structure of this formula, one from OQMD in space group Pmmm.", "The electrons with a U may settle in several states, and this is the lowest that a search found in this cell."]}, "run_times": {"this_property": ["r²SCAN+U single point with electric field gradients (36 atoms, 96 k-points, spin-polarised): 45 s on 16 vCPUs (AMD EPYC).", "r²SCAN+U single point (36 atoms, 96 k-points, spin-polarised): 71 s on 16 vCPUs (AMD EPYC).", "Together these used 31 vCPU-minutes."]}}